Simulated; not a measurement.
{"formula": "Sb2S3", "space_group": "Pnma", "property": "relaxed structure and ground state", "method": {"name": "PBE", "program": "VASP 6.6.1", "in_general": "The crystal is relaxed with density functional theory in VASP, a plane-wave PAW code, using PBE, a GGA functional, with spin. DFT starts from a learned potential's guess (PET-MAD or PET-OMat) where that lies near the starting structure, and from the starting structure too where the guess goes far. A few collinear magnetic orders are tried wherever a moment survives, and the relaxation keeps the starting symmetry unless such an order lowers it. All this is at 0 K, for perfectly ordered crystals, without zero-point energy, spin–orbit coupling, a Hubbard U or long-range dispersion forces. VASP gives the energies, forces and stresses, and our own optimiser moves the atoms and the cell, with the stress corrected for the finite cutoff."}, "values": {"volume_Å3_per_atom": 26.63, "density_g_per_cm3": 4.24, "formation_energy_eV_per_atom": -0.255, "band_gap_eV": 1.31, "least_direct_gap_eV": 1.37, "magnetic_order": "none"}, "structure": {"cell": {"a": 12.222, "b": 3.872, "c": 11.252}, "sites": [["Sb", "4c", 0.0352, 0.25, 0.1715], ["Sb", "4c", 0.3603, 0.25, 0.9666], ["S", "4c", 0.0448, 0.25, 0.6248], ["S", "4c", 0.1982, 0.25, 0.3125], ["S", "4c", 0.376, 0.25, 0.5569]], "relaxed_in": "PBE", "starting_structure": "a measured one from the Crystallography Open Database", "before_relaxation": {"space_group": "Pnma", "cell": {"a": 11.314, "b": 3.837, "c": 11.234}, "sites": [["Sb", "4c", 0.0294, 0.25, 0.174], ["Sb", "4c", 0.3506, 0.25, 0.964], ["S", "4c", 0.0498, 0.25, 0.623], ["S", "4c", 0.2078, 0.25, 0.3081], ["S", "4c", 0.3751, 0.25, 0.5612]]}}, "measured": ["Measured at 293 K: a = 11.314 Å, b = 3.837 Å and c = 11.234 Å (Kyono et al., Physics and Chemistry of Minerals, 2002; COD 9007051). The relaxed volume is 9.2% larger. In the measured cell, the relaxed fractional coordinates put every atom within 0.12 Å of its measured place."], "notes_on_the_results": {"notes": ["Relaxed Sb₂S₃: space group Pnma, 20 atoms in the primitive cell, 26.63 Å³ per atom, 4.24 g/cm³", "Neighbours: Sb1 has 6 S (3 at 2.55 to 2.57 and 3 at 3.16 to 3.22 Å) [SbS₃ trigonal pyramid]. Sb2 has 5 S (1 at 2.48, 2 at 2.70 and 2 at 2.87 Å). S1 has 5 Sb (1 at 2.48, 2 at 2.87 and 2 at 3.16 Å). S2 has 3 Sb (1 at 2.55 and 2 at 2.70 Å). S3 has 3 Sb (2 at 2.57 and 1 at 3.22 Å, the nearest two 98° apart). The shortest Sb–Sb distance is 3.87 Å.", "The strongest bonds, judged by their lengths, form chains, and the shortest contact between those is Sb–S at 3.22 Å.", "Formation energy: −0.255 eV per atom, from rhombohedral Sb (space group R-3m) and orthorhombic S₈ (space group Fddd).", "Magnetism: no moments survive from a start with parallel spins.", "Band gap (PBE): 1.31 eV, indirect, from a point near k = (0.33, 0, 0.17) to a point near k = (0, 0, 0.39). At their nearest, the two edges' k-points lie 0.21 Å⁻¹ apart. The least direct gap is 1.37 eV, at a point near k = (0, 0, 0.26). Here k is in the reciprocal axes of the conventional cell."]}, "run_times": {"this_calculation": ["VASP, PBE single point (20 atoms, 12 k-points, spin-polarised, light settings): 5.3 min on 32 vCPUs (AMD EPYC).", "The learned potential PET-OMat, finite-difference Hessian to precondition DFT's relaxation, 2 runs (20 atoms): 7 to 8 s each on 4 vCPUs (AMD EPYC).", "VASP, PBE relaxation, 2 runs (20 atoms): 4.5 min (12 k-points, 4 steps) and 5.7 min (40 k-points, 3 steps) on 32 vCPUs (AMD EPYC).", "VASP, PBE single point with band energies (20 atoms, 20 k-points, bands at 114 k-points): 10 min on 32 vCPUs (AMD EPYC).", "Together these used 14 vCPU-hours."]}}